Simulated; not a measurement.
{"formula": "BiCuMo2O8", "space_group": "P1", "property": "Seebeck coefficient against doping and temperature", "of": {"carriers": "electrons"}, "method": {"name": "Boltzmann equation at a constant relaxation time, on r²SCAN's bands with spin–orbit coupling", "program": "The DFT code and BoltzTraP2 26.3.1", "known_error": "In our tests on 18 doped crystals with gaps under 1 eV in r²SCAN, it missed 76 measured coefficients by 24 μV/K in the median, and nine in ten by under 100."}, "notes": ["BoltzTraP2 interpolated the bands from 405 k-points that symmetry leaves distinct, and misses further points near the edges by about 1 meV.", "Each mass is that of one parabolic band with as many electrons and the same conductivity or Seebeck coefficient. Those are of the electrons alone, and count the undoped crystal's own among them.", "The values without an axis are for grains of all orientations side by side. In so low a symmetry the axes are the conductivity's principal ones, which are found anew at each doping and temperature.", "While one sign of carrier conducts, the coefficient depends on how the relaxation time changes with energy, and not on its length. The second set of values has scattering in proportion to the density of states, which in doped crystals missed measurements by more, nearly always falling short, and sometimes had the wrong sign.", "Doping only moves the Fermi level in the static crystal's bands, which is crude at 10²¹ per cm³. Phonon drag and polarons are left out, and whether the crystal can be so doped or so heated isn't calculated.", "The remaining notes are on the crystal's structure and ground state.", "r²SCAN binds monovalent Cu in oxides too weakly against divalent Cu and the metal, by about 0.1 eV for each Cu atom in our test against measurement. So it makes Cu₂O unstable against CuO and Cu, though the real one is stable.", "r²SCAN puts Cu's and Ag's filled d levels too high, so such a compound's gap is typically 0.8 to 1.5 eV too narrow, and can close."], "caution": "Some of these results are doubtful; see the notes after them.", "structure": {"cell": {"a": 4.985, "b": 6.056, "c": 6.143, "alpha": 110.06, "beta": 92.56, "gamma": 112.6}, "sites": [["Bi", "1a", 0, 0, 0], ["Cu", "1a", 0.4731, 0.9831, 0.4766], ["Mo", "1a", 0.2372, 0.4673, 0.6696], ["Mo", "1a", 0.7626, 0.5329, 0.3332], ["O", "1a", -0.0066, 0.2525, 0.7798], ["O", "1a", 0.0201, 0.753, 0.2311], ["O", "1a", 0.0374, 0.6939, 0.6668], ["O", "1a", 0.4496, 0.2918, 0.5222], ["O", "1a", 0.4982, 0.7246, 0.9261], ["O", "1a", 0.5091, 0.2792, 0.0737], ["O", "1a", 0.5495, 0.7091, 0.4764], ["O", "1a", 0.961, 0.3069, 0.3402]], "relaxed_in": "r²SCAN", "starting_structure": "a calculated one from the Alexandria database"}, "values": {"net_doping_per_cm3": [1e+18, 1e+19, 1e+20, 1e+21], "seebeck_coefficient_microvolt_per_K": {"300 K": [-647, -450, -264, -118], "600 K": [-738, -557, -360, -173], "900 K": [-382, -501, -393, -198]}, "seebeck_coefficient_with_scattering_by_density_of_states_microvolt_per_K": {"300 K": [-535, -338, -159, -38], "600 K": [-655, -466, -272, -106], "900 K": [-423, -473, -336, -154]}, "seebeck_coefficient_by_axis_microvolt_per_K": {"best conducting": {"300 K": [-650, -453, -267, -122], "600 K": [-743, -561, -365, -177], "900 K": [-389, -511, -397, -201]}, "second": {"300 K": [-638, -441, -254, -106], "600 K": [-734, -546, -349, -164], "900 K": [-472, -526, -385, -190]}, "third": {"300 K": [-670, -473, -285, -133], "600 K": [-732, -571, -374, -182], "900 K": [-203, -414, -400, -204]}}, "conductivity_over_relaxation_time_1e18_per_ohm_m_s": {"300 K": [0.019, 0.19, 1.8, 15], "600 K": [0.014, 0.14, 1.3, 12], "900 K": [0.08, 0.14, 1.0, 9.3]}, "conductivity_over_relaxation_time_by_axis_1e18_per_ohm_m_s": {"best conducting": {"300 K": [0.027, 0.27, 2.7, 23], "600 K": [0.021, 0.2, 2.0, 18], "900 K": [0.12, 0.21, 1.6, 14]}, "second": {"300 K": [0.023, 0.23, 2.2, 17], "600 K": [0.016, 0.15, 1.5, 13], "900 K": [0.077, 0.14, 1.1, 9.6]}, "third": {"300 K": [0.0065, 0.065, 0.65, 6.2], "600 K": [0.0058, 0.055, 0.55, 5.0], "900 K": [0.043, 0.064, 0.44, 4.0]}}, "undoped_seebeck_coefficient_microvolt_per_K": {"600 K": -489, "900 K": -353}, "undoped_seebeck_coefficient_with_scattering_by_density_of_states_microvolt_per_K": {"600 K": -615, "900 K": -407}, "undoped_seebeck_coefficient_by_axis_microvolt_per_K": {"best conducting": {"600 K": -466, "900 K": -357}, "second": {"600 K": -637, "900 K": -448}, "third": {"600 K": -274, "900 K": -179}}, "undoped_conductivity_over_relaxation_time_1e18_per_ohm_m_s": {"600 K": 0.003, "900 K": 0.076}, "undoped_conductivity_over_relaxation_time_by_axis_1e18_per_ohm_m_s": {"best conducting": {"600 K": 0.0046, "900 K": 0.11}, "second": {"600 K": 0.003, "900 K": 0.072}, "third": {"600 K": 0.0015, "900 K": 0.042}}, "undoped_carriers_of_each_sign_per_cm3": {"600 K": 1.7e+17, "900 K": 5.7e+18}, "fermi_level_above_the_conduction_band_bottom_eV": {"300 K": [-0.12, -0.06, 0.01, 0.1], "600 K": [-0.32, -0.2, -0.08, 0.06], "900 K": [-0.4, -0.35, -0.18, 0.01]}, "conductivity_mass_in_electron_masses": {"300 K": [1.5, 1.5, 1.5, 1.8], "600 K": [2.1, 2.1, 2.1, 2.4], "900 K": [2.7, 2.7, 2.8, 3.0]}, "seebeck_mass_in_electron_masses": {"300 K": [3.3, 3.3, 3.5, 4.4], "600 K": [3.8, 3.8, 3.8, 3.8], "900 K": [3.3, 3.3, 3.3, 3.1]}, "highest_power_factor_over_relaxation_time_1e10_W_per_m_K2_s": {"300 K": 22, "600 K": 36, "900 K": 36}, "doping_at_that_power_factor_per_cm3": {"300 K": 9e+20, "600 K": 9e+20, "900 K": 1e+21}, "seebeck_coefficient_at_that_power_factor_microvolt_per_K": {"300 K": -126, "600 K": -179, "900 K": -198}, "gap_of_these_bands_eV": 0.88}, "ground_state": {"method": "r²SCAN", "program": "dft", "energy_above_hull_meV_per_atom": 14, "magnetic_order": "none"}, "notes_on_the_results": {"notes": ["The undoped crystal's own electrons and holes change the coefficient by 10 μV/K or more up to 10¹⁸ per cm³ at 600 K and up to 10¹⁹ at 900 K, and the second set's often at heavier doping and lower temperature too. Those values hang on the gap, and on giving electrons and holes the same relaxation time. r²SCAN usually makes a gap too narrow. HSE06 gives these bands a gap of 1.65 eV.", "The bands have a gap of 0.88 eV, against a gap of 0.98 eV without spin–orbit coupling.", "Within 0.3 eV of their bottom, the conduction bands have minima at a point near k = (−0.23, 0.49, 0.12) (2 valleys, in one spin–orbit branch), at a point near k = (−0.2, 0.51, 0.17) (2 valleys, in one spin–orbit branch, 0.03 eV higher), at the zone-boundary point k = (0.5, 0, −0.5) (one valley, 0.08 eV higher) and at a point near k = (0.23, −0.22, 0.25) (2 valleys, 0.09 eV higher). Here k is in the reciprocal axes of the conventional cell. Valleys with a barrier of under 15 meV between them count as one. Where the coupling parts the spins, a valley that is named for a point may lie beside it.", "The undoped values hang on the gap, and the coefficient above all on the assumption that electrons and holes have the same relaxation time. At 300 K the gap is too wide for the sums to give them.", "The highest power factor is sought among the dopings of 10¹⁷ to 10²¹ per cm³ that give the coefficient the carriers' own sign, and leave the Fermi level within 0.5 eV of the gap. At 900 K it is still rising at one of those limits."]}, "run_times": {"this_property": ["r²SCAN+SOC single point with band energies, 3 runs (12 atoms, 120 k-points): from 31 s (bands at 14 k-points) to 91 s (bands at 128 k-points) on 16 vCPUs (Intel Xeon), summing to 3.3 min.", "BoltzTraP2, band interpolation and Boltzmann transport (12 atoms, 22 bands, 405 irreducible k-points): 16 s on 4 vCPUs (AMD EPYC).", "BoltzTraP2, band interpolation and search for valleys (12 atoms, 22 bands, 405 irreducible k-points): 7 s on 4 vCPUs (AMD EPYC).", "Together these used 55 vCPU-minutes."]}}